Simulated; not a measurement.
{"formula": "SrAl12O19", "space_group": "P6_3/mmc", "property": "core-level shift in X-ray photoemission", "of": {"line": "Al 2p", "reference": "aluminium, in space group 225"}, "method": {"name": "r²SCAN without spin–orbit coupling, with a core electron taken out of one atom in a supercell of 192 atoms, and the valence electrons relaxed (ΔSCF). Our own script subtracts the reference crystal's result", "program": "VASP 6.6.1, with our DFT code and pydefect 0.10.1 for a charged supercell's images", "known_error": "In our tests on 16 lines of oxides with a gap, 11 shifts were 0.4 to 1.5 eV above the measured ones, by 1.1 on average, and the others, which were Ti's and those of the narrow-gap Bi₂O₂Se, were up to 0.8 below them."}, "notes": ["The hole leaves the supercell charged. The screening part includes a correction of +0.35 eV for its periodic images, with the electrons' permittivity of 3.1 that our DFT code gives in r²SCAN.", "Where Al is bonded to oxygen or fluorine, as here, its line is less sure than usual. In our tests on oxides, a second code's shifts differed from VASP's by 0.3 to 0.5 eV.", "Counted from the valence band's top, as the known error's measurements of such crystals are too, a shift tells as much of that top as of the atom's charge. Counted from the Fermi level, as most spectra are, the line would lie higher by up to that top's real distance from the conduction band. The top is r²SCAN's, whose error differs between kinds of state, so a small shift between two crystals with unlike tops may be the functional's.", "The sites of Al are numbered as the structure lists them, and a value without a site is the mean over its atoms.", "A positive shift is a higher binding energy than the reference's. The initial-state part is from the level's depth in the ground state, and the screening part is positive where the hole is screened less well than in the reference. Satellites, vibrations and surfaces are left out.", "The level's depth is from the crystal's own cell, and the screening part from two runs of the supercell with the same settings, with the hole and without. There the hole's atom is a species of its own, and the others may have softer PAW files.", "The reference was calculated at its measured structure.", "The remaining notes are on the crystal's structure and ground state.", "The gap in r²SCAN is typically 20 to 30% too narrow, by our tests."], "structure": {"cell": {"a": 5.572, "c": 21.921}, "sites": [["Sr", "2c", "1/3", "2/3", 0.25], ["Al", "2a", 0, 0, 0], ["Al", "2b", 0, 0, 0.25], ["Al", "4f", "1/3", "2/3", 0.5284], ["Al", "4f", "1/3", "2/3", 0.6906], ["Al", "12k", 0.1682, 0.3364, 0.1088], ["O", "4e", 0, 0, 0.1496], ["O", "4f", "1/3", "2/3", 0.0543], ["O", "6h", 0.8184, 0.6368, 0.25], ["O", "12k", 0.1548, 0.3096, 0.552], ["O", "12k", 0.4976, 0.9952, 0.1482]], "relaxed_in": "r²SCAN", "starting_structure": "a calculated one from the Materials Project"}, "values": {"binding_energy_from_the_valence_band_top_eV": 72.48, "binding_energy_shift_eV": -0.22, "initial_state_part_eV": -2.73, "screening_part_eV": 2.51, "binding_energy_from_the_valence_band_top_by_site_eV": {"Al1": 72.78, "Al2": 72.09, "Al3": 73.39, "Al4": 71.96, "Al5": 72.36}, "binding_energy_shift_by_site_eV": {"Al1": 0.08, "Al2": -0.61, "Al3": 0.69, "Al4": -0.74, "Al5": -0.34}, "initial_state_part_by_site_eV": {"Al1": -2.38, "Al2": -3.17, "Al3": -1.91, "Al4": -3.25, "Al5": -2.81}, "screening_part_by_site_eV": {"Al1": 2.46, "Al2": 2.56, "Al3": 2.59, "Al4": 2.51, "Al5": 2.47}, "counted_from": "the valence band's top", "reference_counted_from": "the Fermi level"}, "ground_state": {"method": "r²SCAN", "program": "our DFT code", "energy_above_hull_meV_per_atom": 0, "magnetic_order": "none"}, "run_times": {"this_property": ["Our DFT code, r²SCAN DFPT permittivity and Born charges with their ground state (64 atoms, 32 k-points, 32-point k-mesh for the field's response in a reduced basis): 6.3 min on 16 vCPUs (Intel Xeon).", "pydefect, image-charge correction: 2 s on 4 vCPUs (Intel Xeon).", "Its runs, timed or not, include those on its reference."]}}